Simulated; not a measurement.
{"formula": "Ni2Pt", "space_group": "Cmcm", "property": "plasma frequency and Fermi velocity", "method": {"name": "r²SCAN", "program": "The DFT code and BoltzTraP2 26.3.1", "known_error": "In our tests on 28 metals, its plasma frequencies missed the measured ones by 13% in the median and were mostly too high, most of all in the magnets Fe and FeSn, at 1.7 and 2.6 times the measured."}, "notes": ["The sums over the Fermi surface are at 300 K, without spin–orbit coupling. The plasma frequency is Drude's, unscreened. All electrons are taken to have one mean free path λ, which isn't calculated. Correlations that make electrons heavier are left out.", "These are the figures of the magnetic order that is given, and can change much with that order.", "The remaining notes are on the crystal's structure and ground state.", "r²SCAN can give a metal moments that are too large, or that the real one lacks, and can choose the wrong order."], "caution": "Some of these results are doubtful; see the notes after them.", "values": {"plasma_frequency_eV": 5.79, "rms_fermi_velocity_1e5_m_per_s": 3.84, "resistivity_times_mean_free_path_1e-16_ohm_m2": 7.13, "lowest_plasma_frequency_eV": 5.59, "highest_plasma_frequency_eV": 6.13, "resistivity_times_mean_free_path_along_best_axis_1e-16_ohm_m2": 6.31, "resistivity_times_mean_free_path_along_worst_axis_1e-16_ohm_m2": 7.89, "spin_polarisation_of_current_percent": 13}, "structure": {"cell": {"a": 3.616, "b": 11.018, "c": 3.703}, "sites": [["Ni", "4c", 0, 0.0881, 0.25], ["Ni", "4c", 0, 0.749, 0.25], ["Pt", "4c", 0, 0.4113, 0.25]], "relaxed_in": "r²SCAN", "starting_structure": "a calculated one from the Alexandria database"}, "ground_state": {"method": "r²SCAN", "program": "dft", "energy_above_hull_meV_per_atom": 7, "magnetic_order": "ferromagnetic"}, "notes_on_the_results": {"notes": ["The plasma frequency is 6.13 eV along a, 5.62 along c and 5.59 along b, with a root mean square of 5.79.", "The resistivity times λ is 6.31 × 10⁻¹⁶ Ω m² along a, 7.38 along c and 7.89 along b, with a harmonic mean of 7.13.", "The mean plasma frequency is 4.35 eV for the majority spin and 3.82 eV for the minority spin, which add in squares. In these sums the two spins have 0.13 and 0.94 states per eV and atom, with root-mean-square velocities of 8.24 and 2.71 × 10⁵ m/s. With one relaxation time, the current's spin polarisation is 13%, in favour of the majority spin.", "A check of the slopes at some points suggests that the interpolation makes the plasma frequency about 3% too low."]}, "run_times": {"this_property": ["r²SCAN single point with band energies, 27 runs (6 atoms, 1,200 k-points, spin-polarised): from 14 s (bands at 588 k-points) to 22 s (bands at 587 k-points) on 16 vCPUs, summing to 8.5 min.", "BoltzTraP2, band interpolation and Boltzmann transport, 4 runs (6 atoms): from 37 s (15 bands, 170 irreducible k-points) to 1.7 min (16 bands, 3,013 irreducible k-points) on 4 vCPUs (AMD EPYC), summing to 3.6 min.", "BoltzTraP2, band interpolation and Boltzmann transport (6 atoms, 16 bands, 8,226 irreducible k-points): 3.4 min on 32 vCPUs (AMD EPYC).", "Together these used 4.3 vCPU-hours."]}}